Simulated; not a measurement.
{"material": "amorphous Ga₂O₃", "defect": "interstitial Ti", "method": "These results are calculated by density functional theory, in the hybrid HSE06 unless a key names another functional. The film is modelled by 6 periodic cells, with no surface, which were chosen from 8 for a low energy and a wide gap. First the learned potential PET-MAD-S 1.6 quenched them from the melt at about 50 K/ps, with springs to keep hot anions from pairing. r²SCAN then aged each by keeping whichever of over 100 local disturbances lowered it, and r²SCAN+rVV10 relaxed it to zero stress. Plain r²SCAN then relaxed its atoms once more. Each site is a random hollow of a cell. The film only relaxes about the defect, and isn't melted or annealed with it, so an impurity that was there during growth may be bonded otherwise. The search can move the defect by a bond or more, and to another place at each charge. Our plane-wave PAW DFT code relaxed each charge at fixed volume and spin, first in r²SCAN (500 eV) from distorted starts and from the neighbouring charges' structures, and then in HSE06 (450 eV) from the best of those, at the k-point (¼, ¼, ¼), with Γ too for the band edges. Spin–orbit coupling and zero-point motion are left out. Charged cells have Kumagai and Oba's correction, and vertical levels that of Gake et al., both in our own code, with the film's dielectric constants from perturbation theory in r²SCAN, at Γ in one to three of its cells.", "known_error": "In our tests, mostly on vacancies, H and main-group guests in oxides and nitrides, a site's thermodynamic level in HSE06 moved by 0.05 eV in VASP at the same structures (root mean square), by 0.2 in a cell four times as large, and by 0.2 with 60% more starts, which moved a mean of six sites by 0.1. Most hardly moved, and a few by 1 eV or more. Those starts moved HSE06's vertical levels by 0.4 eV, and formation energies in both HSE06 and r²SCAN by 0.2, apart from two sites in Si₃N₄. Where we compared them, HSE06's gaps of such cells lay from about 1.5 eV under measured ones (SiO₂ and AlN) to about 1 over (Nb₂O₅), so whether a level near an edge is in a real film's gap isn't settled.", "check_against_measurements": "In HSE06, eleven vertical levels in amorphous oxides were 0.9 eV from measured absorption, photoemission and detrapping energies (root mean square), which misses our bar of 0.6, though an absorption also has the attraction that these leave out. The error in a change was 1.2 eV, against 2.1 for predicting none. HSE06's thermodynamic levels in two silicate glasses failed against redox potentials in melts: under 80% of pairs were in order, and changes were worse than predicting none. A melt compensates each charge and these cells don't, and the errors follow the defect's charge, by about 1 eV for each unit.", "definitions": "A level is the Fermi level at which two relaxed charges are equal in energy, whatever barrier lies between them. A vertical level keeps the atoms of its first charge, and has no attraction between electron and hole. Each method's edges are its own highest filled and lowest empty levels of the same cell with nothing added. They can be tail states, and they and the film's own traps can lie on the miscoordinated atoms that a fast quench leaves. U is the level at which a charge gains an electron less that at which it loses one. It is given only at sites where every carrier is on or beside the defect, and the spin on the Ti changes in both steps with no bond between anions made or broken, so its mean needn't be the difference of the mean levels. A carrier counts as spread if under about half of it lies in a sphere of 15 atoms' volume. So small a cell can't hold a shallow, hydrogen-like state. A state with no unpaired electron is spin-restricted. Each method has its own state of each charge, which is the lowest that it found, except that one with a spread carrier has to be 0.7 eV lower to count, and one with a carrier trapped elsewhere 0.5 eV. Charges that weren't tried can be lower, as the film itself can trap further carriers. A bond is any contact within 0.45 Å of the covalent radii's sum that no third atom bridges at over 80°. Formation energies have the Fermi level at the method's own valence edge, and exchange atoms with ω-Ti. They leave out what the glass itself gained, where undoing the defect shows a gain. If the Ti held all the change, its formal valence would be the charge. An atom's spin or share is that in its Voronoi cell.", "charges_tried": ["+3", "+2", "+1", "0"], "charges_left_out_as_too_large_for_the_cell": ["+4"], "site": "2 of 6", "place_angstrom": [6.09, 4.45, 4.46], "the_host_cells_atoms_by_number_of_bonds_in_r2scan": {"Ga": {"4": 19, "5": 19, "6": 4}, "O": {"2": 2, "3": 53, "4": 8}}, "structure_before_relaxing_made_from_the_r2scan_host": {"lattice_angstrom": [[10.772, 0.074, 0.26], [0.074, 10.744, 0.221], [0.26, 0.223, 10.659]], "positions_angstrom": {"Ga1": [8.66, 9.15, 8.93], "Ga2": [5.09, 0.14, 0.2], "Ga3": [2.61, 4.61, 4.23], "Ga4": [6.27, 3.37, 10.54], "Ga5": [1.39, 2.46, 10.1], "Ga6": [2.58, 6.67, 6.36], "Ga7": [7.23, 2.0, 4.93], "Ga8": [5.84, 1.56, 8.2], "Ga9": [10.03, 5.46, 1.34], "Ga10": [8.7, 2.37, 1.81], "Ga11": [0.92, 3.1, 2.36], "Ga12": [4.63, 1.23, 5.63], "Ga13": [4.9, 5.85, 9.79], "Ga14": [5.24, 5.26, 2.27], "Ga15": [0.95, 8.96, 5.02], "Ga16": [7.4, 4.46, 7.57], "Ga17": [3.65, 9.39, 5.98], "Ga18": [5.76, 6.94, 7.0], "Ga19": [5.61, 9.08, 8.8], "Ga20": [10.11, 10.98, 7.26], "Ga21": [9.74, 5.95, 9.29], "Ga22": [10.93, 10.79, 10.36], "Ga23": [0.41, 8.39, 1.91], "Ga24": [4.31, 2.28, 2.69], "Ga25": [1.49, 1.57, 4.85], "Ga26": [3.27, 7.55, 3.47], "Ga27": [2.95, 7.79, 0.25], "Ga28": [2.09, 5.26, 9.38], "Ga29": [6.81, 7.63, 3.38], "Ga30": [5.12, 10.07, 3.13], "Ga31": [4.14, 4.08, 7.22], "Ga32": [7.16, 9.95, 5.97], "Ga33": [2.99, 10.2, 9.19], "Ga34": [10.86, 6.23, 4.3], "Ga35": [8.72, 1.88, 9.46], "Ga36": [8.7, 7.21, 5.88], "Ga37": [10.79, 3.38, 7.6], "Ga38": [7.86, 4.56, 4.27], "Ga39": [0.92, 8.17, 8.23], "Ga40": [8.25, 9.91, 1.34], "Ga41": [9.87, 0.3, 3.76], "Ga42": [7.17, 7.0, 0.48], "O43": [4.91, 7.31, 8.68], "O44": [9.12, 5.75, 4.71], "O45": [6.49, 4.9, 9.56], "O46": [9.9, 7.72, 8.8], "O47": [0.0, 9.32, 3.41], "O48": [5.4, 2.18, 4.23], "O49": [10.19, 9.26, 0.9], "O50": [7.25, 8.33, 9.73], "O51": [1.88, 8.6, 6.65], "O52": [7.67, 6.41, 7.15], "O53": [7.63, 8.35, 4.84], "O54": [10.49, 6.78, 2.52], "O55": [9.76, 1.83, 7.86], "O56": [1.87, 6.68, 4.57], "O57": [4.22, 7.48, 5.95], "O58": [7.63, 2.39, 0.34], "O59": [6.4, 0.94, 6.41], "O60": [3.78, 5.7, 3.22], "O61": [2.92, 0.62, 5.48], "O62": [0.81, 2.96, 5.79], "O63": [2.79, 2.83, 3.59], "O64": [4.08, 10.0, 7.77], "O65": [4.41, 2.29, 7.21], "O66": [3.24, 6.23, 10.67], "O67": [2.99, 4.82, 6.01], "O68": [8.68, 9.83, 7.24], "O69": [0.93, 4.59, 3.46], "O70": [6.25, 10.74, 9.34], "O71": [5.49, 6.38, 0.83], "O72": [2.75, 9.14, 4.31], "O73": [7.65, 3.6, 5.84], "O74": [6.44, 10.37, 1.71], "O75": [6.34, 8.75, 7.12], "O76": [7.81, 8.09, 1.88], "O77": [0.24, 10.02, 8.37], "O78": [5.3, 10.18, 4.97], "O79": [8.8, 10.69, 10.13], "O80": [8.27, 0.46, 4.75], "O81": [1.9, 0.68, 9.81], "O82": [10.39, 1.86, 10.51], "O83": [0.31, 10.75, 5.48], "O84": [5.05, 8.21, 3.03], "O85": [5.1, 2.04, 10.06], "O86": [1.62, 6.39, 7.92], "O87": [5.66, 5.04, 6.9], "O88": [9.98, 3.72, 1.88], "O89": [4.32, 9.54, 10.5], "O90": [10.46, 7.62, 5.7], "O91": [0.43, 1.56, 3.26], "O92": [6.69, 5.75, 3.37], "O93": [9.4, 4.57, 8.15], "O94": [3.77, 4.57, 8.93], "O95": [4.09, 0.6, 1.95], "O96": [7.28, 2.7, 8.48], "O97": [0.46, 5.71, 10.17], "O98": [2.0, 8.68, 9.66], "O99": [8.96, 0.56, 2.13], "O100": [8.76, 5.98, 10.94], "O101": [7.85, 2.97, 3.35], "O102": [5.19, 3.55, 1.62], "O103": [2.24, 8.05, 1.91], "O104": [1.3, 3.58, 8.66], "O105": [1.89, 3.05, 0.83], "Ti106": [6.09, 4.45, 4.46]}}, "gap_in_hse06_ev": 3.72, "gap_in_r2scan_ev": 2.51, "levels": [{"charges": "+3/+2", "above_valence_edge_in_hse06_ev": 4.07, "below_conduction_edge_in_hse06_ev": -0.35, "above_valence_edge_in_r2scan_ev": 2.82, "notes_on_hse06": ["Here it lies above the conduction edge, so charge +2 is at best metastable."]}, {"charges": "+2/+1", "above_valence_edge_in_hse06_ev": 3.2, "below_conduction_edge_in_hse06_ev": 0.51, "above_valence_edge_in_r2scan_ev": 2.5}, {"charges": "+1/0", "above_valence_edge_in_hse06_ev": 4.57, "below_conduction_edge_in_hse06_ev": -0.86, "notes_on_hse06": ["Here it lies above the conduction edge, so charge 0 is at best metastable.", "Here a carrier lies mainly on the film's atoms beyond the defect's first neighbours at charge 0, in a trap that the film has anyway or that the defect made."]}, {"charges": "+3/+1", "above_valence_edge_in_hse06_ev": 3.64, "below_conduction_edge_in_hse06_ev": 0.08, "above_valence_edge_in_r2scan_ev": 2.66}], "vertical_levels": [{"from_charge": "+2", "to_charge": "+3", "above_valence_edge_in_hse06_ev": 0.95, "below_conduction_edge_in_hse06_ev": 2.77}, {"from_charge": "+1", "to_charge": "+2", "above_valence_edge_in_hse06_ev": 2.28, "below_conduction_edge_in_hse06_ev": 1.43}], "u_by_charge_in_hse06_ev": {"+2": -0.87}, "states_in_hse06": [{"charge": "+3", "unpaired_electrons": 1, "carriers": "on or beside the defect", "lowest_of_the_charges_tried_at_fermi_levels": "below 3.64 eV", "formation_energy_in_r2scan_ev": -8.61, "correction_included_in_hse06_ev": 1.9, "bonds_of_the_added_Ti": "O at 1.95, O at 1.97, O at 1.97, O at 1.99, O at 2.30 Å", "atoms_with_most_spin": [{"atom": "Ti106", "spin": 0.91}], "other_minima": [{"uncorrected_energy_over_this_in_hse06_ev": 0.36, "unpaired_electrons": 1}], "unpaired_electrons_tried_in_either_method": [1], "starts": {"HSE06": 2, "r²SCAN": 10}, "largest_force_ev_per_angstrom": 0.028, "relaxed_positions_of_atoms_that_moved_over_0.15_angstrom": {"Ga1": [8.84, 9.16, 9.0], "Ga2": [4.94, 0.04, 0.25], "Ga3": [2.7, 4.64, 4.05], "Ga5": [1.4, 2.33, 9.93], "Ga7": [7.41, 2.16, 5.09], "Ga8": [5.82, 1.4, 8.08], "Ga10": [8.78, 2.46, 1.95], "Ga11": [1.13, 3.07, 2.26], "Ga12": [4.66, 1.5, 5.4], "Ga16": [7.35, 4.19, 7.9], "Ga20": [9.77, 11.05, 7.05], "Ga24": [3.79, 2.37, 1.55], "Ga25": [1.36, 1.56, 5.01], "Ga29": [6.74, 7.84, 3.37], "Ga30": [4.94, 10.22, 3.13], "Ga32": [6.89, 10.01, 5.93], "Ga33": [3.01, 10.06, 9.1], "Ga34": [10.82, 6.36, 4.37], "Ga35": [8.72, 1.76, 9.65], "Ga36": [8.71, 7.98, 6.08], "Ga37": [10.54, 3.35, 7.74], "Ga38": [10.02, 3.63, 4.58], "Ga40": [8.14, 10.0, 1.41], "O44": [9.38, 5.34, 4.84], "O46": [9.84, 7.56, 8.62], "O47": [0.14, 9.5, 3.42], "O48": [5.75, 2.5, 4.37], "O52": [7.59, 6.6, 6.43], "O53": [7.65, 8.79, 4.68], "O55": [9.62, 1.75, 7.97], "O58": [7.76, 2.52, 0.46], "O60": [3.78, 5.82, 3.12], "O61": [2.95, 0.96, 5.36], "O62": [0.3, 2.96, 5.76], "O63": [2.87, 3.01, 3.13], "O67": [3.04, 4.73, 5.87], "O68": [8.6, 9.57, 7.14], "O69": [0.85, 4.49, 3.56], "O70": [6.03, 10.74, 9.41], "O73": [7.97, 3.57, 6.2], "O74": [6.32, 10.47, 1.78], "O77": [-0.15, 9.89, 8.37], "O78": [5.2, 10.38, 4.97], "O79": [8.62, 10.67, 10.23], "O80": [8.69, 0.72, 5.13], "O81": [1.89, 0.59, 9.57], "O82": [10.46, 1.73, 10.53], "O83": [0.43, 10.77, 5.66], "O84": [4.99, 8.36, 3.07], "O85": [4.95, 2.09, 10.49], "O87": [5.85, 4.98, 6.77], "O88": [10.2, 3.68, 1.78], "O89": [4.27, 9.37, 10.43], "O90": [10.42, 7.79, 5.57], "O91": [0.31, 1.79, 3.42], "O92": [6.65, 5.95, 3.5], "O93": [9.23, 4.54, 8.35], "O95": [3.81, 0.49, 1.83], "O96": [7.13, 2.51, 8.77], "O99": [8.85, 0.61, 2.25], "O101": [8.46, 3.05, 3.7], "O102": [5.2, 3.68, 1.52], "O105": [2.06, 2.76, 0.7], "Ti106": [7.43, 5.16, 5.12]}}, {"charge": "+2", "unpaired_electrons": 0, "carriers": "on or beside the defect", "formation_energy_in_r2scan_ev": -5.79, "correction_included_in_hse06_ev": 1.0, "bonds_of_the_added_Ti": "O at 1.74, O at 1.89, O at 2.05, O at 2.13, O at 2.21, Ga at 2.73 Å", "other_minima": [{"uncorrected_energy_over_this_in_hse06_ev": -0.34, "unpaired_electrons": 0, "carriers": "some trapped elsewhere in the film"}, {"uncorrected_energy_over_this_in_hse06_ev": 0.4, "unpaired_electrons": 0, "carriers": "some spread over the cell"}], "unpaired_electrons_tried_in_either_method": [0, 2], "starts": {"HSE06": 4, "r²SCAN": 22}, "largest_force_ev_per_angstrom": 0.018, "relaxed_positions_of_atoms_that_moved_over_0.15_angstrom": {"Ga1": [8.83, 9.16, 9.06], "Ga3": [2.59, 4.77, 4.1], "Ga7": [7.38, 2.17, 4.99], "Ga12": [4.68, 1.46, 5.43], "Ga16": [7.44, 4.26, 7.78], "Ga19": [5.71, 8.98, 8.86], "Ga20": [9.79, 11.06, 7.09], "Ga24": [3.68, 2.36, 1.76], "Ga25": [1.36, 1.55, 4.99], "Ga26": [3.33, 7.68, 3.42], "Ga29": [6.84, 7.73, 3.66], "Ga30": [5.1, 10.24, 3.11], "Ga31": [4.24, 4.15, 7.07], "Ga32": [6.89, 10.1, 5.99], "Ga34": [10.76, 6.4, 4.35], "Ga35": [8.7, 1.78, 9.64], "Ga36": [8.66, 8.05, 6.1], "Ga37": [10.63, 3.34, 7.8], "Ga38": [9.79, 3.72, 4.78], "Ga42": [7.21, 7.07, 0.61], "O43": [5.04, 7.24, 8.63], "O44": [9.15, 5.48, 4.59], "O45": [6.52, 4.83, 9.4], "O46": [9.85, 7.59, 8.69], "O47": [0.07, 9.46, 3.46], "O48": [5.74, 2.21, 4.18], "O52": [7.65, 6.6, 6.57], "O53": [7.78, 9.05, 4.74], "O55": [9.72, 1.75, 8.04], "O58": [7.7, 2.51, 0.45], "O60": [3.73, 5.84, 3.08], "O61": [2.95, 0.94, 5.4], "O62": [0.26, 2.96, 5.77], "O63": [2.79, 3.08, 3.26], "O65": [4.51, 2.38, 7.12], "O68": [8.6, 9.61, 7.24], "O69": [0.69, 4.5, 3.68], "O71": [5.59, 6.26, 0.82], "O73": [8.02, 3.67, 6.02], "O77": [-0.11, 9.89, 8.41], "O78": [5.18, 10.33, 4.98], "O79": [8.71, 10.68, 10.28], "O80": [8.73, 0.81, 5.23], "O81": [1.87, 0.61, 9.63], "O83": [0.44, 10.76, 5.7], "O84": [5.06, 8.38, 3.07], "O87": [5.87, 5.02, 6.62], "O88": [10.22, 3.69, 1.73], "O90": [10.39, 7.75, 5.63], "O92": [6.46, 4.88, 3.53], "O93": [9.3, 4.57, 8.3], "O94": [3.82, 4.67, 8.76], "O95": [3.94, 0.55, 1.78], "O96": [7.24, 2.55, 8.64], "O99": [8.87, 0.57, 2.26], "O101": [8.59, 2.89, 3.65], "O102": [4.97, 3.59, 1.28], "O105": [2.04, 2.73, 0.83], "Ti106": [7.3, 5.38, 4.97]}}, {"charge": "+1", "unpaired_electrons": 1, "carriers": "on or beside the defect", "lowest_of_the_charges_tried_at_fermi_levels": "above 3.64 eV", "formation_energy_in_r2scan_ev": -3.29, "correction_included_in_hse06_ev": 0.33, "bonds_of_the_added_Ti": "O at 1.80, O at 2.01, O at 2.17, O at 2.19, O at 2.29, Ga at 2.69 Å", "atoms_with_most_spin": [{"atom": "Ti106", "spin": 0.9}], "other_minima": [{"uncorrected_energy_over_this_in_hse06_ev": -0.16, "unpaired_electrons": 1, "carriers": "some trapped elsewhere in the film"}, {"uncorrected_energy_over_this_in_hse06_ev": 0.1, "unpaired_electrons": 1, "carriers": "some trapped elsewhere in the film"}], "unpaired_electrons_tried_in_either_method": [1, 3], "starts": {"HSE06": 4, "r²SCAN": 21}, "largest_force_ev_per_angstrom": 0.027, "relaxed_positions_of_atoms_that_moved_over_0.15_angstrom": {"Ga1": [8.82, 9.15, 9.07], "Ga3": [2.62, 4.74, 4.1], "Ga7": [7.38, 2.18, 5.04], "Ga12": [4.68, 1.46, 5.45], "Ga16": [7.42, 4.31, 7.77], "Ga18": [5.78, 6.96, 6.83], "Ga20": [9.79, 11.03, 7.11], "Ga21": [9.73, 5.93, 9.45], "Ga24": [3.67, 2.37, 1.75], "Ga25": [1.37, 1.55, 4.99], "Ga29": [6.8, 7.7, 3.69], "Ga30": [5.06, 10.23, 3.09], "Ga31": [4.22, 4.13, 7.1], "Ga32": [6.94, 10.1, 5.97], "Ga34": [10.79, 6.4, 4.37], "Ga35": [8.69, 1.78, 9.65], "Ga36": [8.66, 7.98, 6.09], "Ga37": [10.62, 3.33, 7.81], "Ga38": [9.76, 3.75, 4.86], "Ga40": [8.17, 9.93, 1.47], "Ga42": [7.18, 7.08, 0.62], "O43": [5.03, 7.23, 8.57], "O44": [9.25, 5.49, 4.71], "O45": [6.52, 4.85, 9.42], "O47": [0.08, 9.47, 3.47], "O48": [5.74, 2.3, 4.24], "O52": [7.68, 6.56, 6.68], "O53": [7.81, 9.02, 4.74], "O55": [9.71, 1.74, 8.04], "O58": [7.68, 2.5, 0.47], "O60": [3.76, 5.81, 3.1], "O61": [2.95, 0.93, 5.42], "O62": [0.28, 2.95, 5.78], "O63": [2.8, 3.04, 3.28], "O68": [8.6, 9.58, 7.25], "O69": [0.75, 4.49, 3.65], "O73": [8.03, 3.65, 6.05], "O75": [6.21, 8.79, 7.01], "O76": [7.73, 8.17, 1.99], "O77": [-0.11, 9.89, 8.42], "O78": [5.2, 10.35, 4.96], "O79": [8.7, 10.68, 10.28], "O80": [8.7, 0.76, 5.25], "O81": [1.86, 0.61, 9.63], "O83": [0.44, 10.76, 5.72], "O84": [5.02, 8.38, 3.04], "O87": [5.83, 4.98, 6.68], "O88": [10.18, 3.68, 1.75], "O90": [10.41, 7.77, 5.65], "O92": [6.66, 4.9, 3.28], "O93": [9.3, 4.55, 8.33], "O94": [3.8, 4.64, 8.8], "O95": [3.92, 0.55, 1.77], "O96": [7.23, 2.57, 8.65], "O99": [8.84, 0.58, 2.27], "O100": [8.8, 6.04, 11.07], "O101": [8.62, 2.85, 3.71], "O102": [4.94, 3.6, 1.25], "O105": [2.02, 2.74, 0.84], "Ti106": [7.25, 5.35, 4.92]}}, {"charge": "0", "unpaired_electrons": 0, "carriers": "some trapped elsewhere in the film", "bonds_of_the_added_Ti": "O at 1.82, O at 1.92, O at 1.93, O at 2.17, Ga at 2.61, O at 2.71 Å", "shortest_new_or_shortened_unbridged_contacts_between_the_films_cations": ["Ga9–Ga38 at 2.40 Å"], "trapped_pairs": [{"what": "a pair of electrons", "mainly_on": [{"atom": "Ga38", "share": 0.29, "from_the_added_atom_angstrom": 3.1, "bonds": "O at 1.95, O at 1.95, O at 1.99, Ga at 2.40 Å"}, {"atom": "Ga9", "share": 0.14, "from_the_added_atom_angstrom": 5.4, "bonds": "O at 1.91, O at 1.91, O at 1.94, O at 1.99, Ga at 2.40 Å"}, {"atom": "O88", "share": 0.12, "from_the_added_atom_angstrom": 5.7, "bonds": "Ga at 1.85, Ga at 1.89, Ga at 1.99 Å"}]}], "other_minima": [{"uncorrected_energy_over_this_in_hse06_ev": 0.19, "unpaired_electrons": 0, "carriers": "some spread over the cell"}, {"uncorrected_energy_over_this_in_hse06_ev": 0.53, "unpaired_electrons": 0, "carriers": "some spread over the cell"}], "unpaired_electrons_tried_in_either_method": [0, 2, 4], "starts": {"HSE06": 4, "r²SCAN": 27}, "largest_force_ev_per_angstrom": 0.049, "relaxed_positions_of_atoms_that_moved_over_0.15_angstrom": {"Ga2": [5.08, 0.02, 0.05], "Ga3": [3.08, 4.25, 4.17], "Ga4": [6.42, 3.4, 10.52], "Ga7": [7.82, 2.24, 5.18], "Ga8": [5.88, 1.6, 8.02], "Ga9": [9.83, 5.26, 1.44], "Ga10": [8.8, 2.29, 1.92], "Ga11": [1.16, 2.91, 2.39], "Ga12": [4.78, 1.61, 5.36], "Ga13": [4.9, 5.93, 9.64], "Ga15": [0.86, 8.77, 5.13], "Ga16": [7.49, 4.56, 7.85], "Ga17": [3.42, 9.52, 6.02], "Ga18": [5.68, 7.07, 6.53], "Ga19": [5.57, 9.04, 8.59], "Ga20": [9.91, 10.98, 7.13], "Ga22": [11.02, 10.63, 10.33], "Ga24": [3.81, 2.28, 1.43], "Ga25": [1.5, 1.36, 4.95], "Ga26": [3.33, 7.67, 3.67], "Ga30": [5.2, 10.24, 2.97], "Ga31": [3.87, 3.89, 7.33], "Ga32": [7.16, 10.09, 5.82], "Ga33": [2.95, 10.08, 9.11], "Ga34": [11.08, 5.95, 4.08], "Ga38": [8.42, 4.91, 3.35], "Ga39": [0.66, 8.16, 8.07], "Ga41": [10.03, 0.19, 3.77], "O43": [4.94, 7.24, 8.34], "O44": [9.37, 5.86, 4.76], "O46": [9.8, 7.71, 9.1], "O47": [-0.14, 9.1, 3.55], "O48": [4.93, 3.42, 4.74], "O49": [10.22, 9.32, 1.05], "O50": [7.14, 8.37, 9.62], "O52": [7.59, 6.35, 7.03], "O53": [7.79, 8.45, 4.81], "O54": [10.8, 6.62, 2.37], "O56": [1.55, 6.92, 4.66], "O57": [3.95, 7.57, 5.69], "O58": [7.77, 2.45, 0.42], "O59": [6.52, 1.32, 6.24], "O61": [3.17, 0.72, 5.32], "O62": [0.84, 2.79, 5.84], "O63": [3.0, 2.68, 3.13], "O65": [4.29, 2.14, 7.25], "O66": [3.24, 6.33, 10.54], "O68": [8.37, 9.99, 7.35], "O69": [1.27, 4.38, 3.54], "O70": [6.1, 10.8, 9.18], "O72": [2.62, 9.28, 4.33], "O73": [7.76, 3.91, 5.94], "O74": [6.46, 10.36, 1.55], "O75": [6.08, 8.91, 6.77], "O77": [-0.06, 9.97, 8.34], "O78": [5.77, 10.87, 4.56], "O80": [8.7, 0.63, 5.06], "O81": [1.92, 0.62, 9.67], "O82": [10.44, 1.69, 10.44], "O83": [0.43, 10.65, 5.6], "O84": [5.1, 8.37, 3.19], "O85": [5.07, 2.1, 10.37], "O86": [1.47, 6.36, 7.91], "O87": [5.61, 4.55, 7.11], "O88": [10.3, 3.35, 1.76], "O89": [4.32, 9.41, 10.33], "O90": [10.3, 8.05, 6.49], "O91": [0.61, 1.37, 3.29], "O92": [6.62, 5.75, 3.51], "O95": [3.98, 0.41, 1.65], "O96": [7.23, 2.69, 8.67], "O97": [0.41, 5.48, 10.28], "O98": [1.82, 8.7, 9.66], "O99": [8.9, 0.48, 2.31], "O101": [7.99, 3.01, 3.48], "O102": [5.17, 3.67, 1.47], "O105": [2.1, 2.75, 0.74], "Ti106": [6.13, 4.77, 5.38]}}]}